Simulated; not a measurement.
{"formula": "C5H6AgNO3", "space_group": "P2_1/c", "property": "orbital make-up of the electronic states", "method": {"name": "r²SCAN+rVV10, with Löwdin's projections of the states", "program": "our DFT code", "known_error": "In our tests on 61 crystals, our DFT code and VASP agreed within 0.05 eV on a centre and 1 point on a share nine times in ten, but another choice of orbitals often changes a share by 10 to 60% of itself, and typically moves a centre by 0.1 eV, or by 0.3 for an early metal's d and 0.7 for a metal's p."}, "notes": ["Our DFT code projects the states on free atoms' orbitals, made orthogonal by Löwdin's method, and our own script averages over energy, so counts and shares are approximate.", "A shell's centre is the mean energy of the middle 80% of its filled states, over all its element's atoms, and its marks are the means around their 10% and 90% points. Its count includes its share of the bonds, so a formally empty shell has one too.", "Energies are from the valence-band top, and states are counted down to −12 eV. A shell may have gaps between its marks, so its centre is a mean and needn't be a level. Weight in a distant band can pull a mark far out, and the centre too.", "The shares of the highest filled and the lowest empty state are means over any states that are degenerate with them. Those within 0.3 eV can differ, since a flatter band nearby can outweigh that state.", "The remaining notes are on the crystal's structure and ground state.", "r²SCAN+rVV10 puts Cu's and Ag's filled d levels too high, so such a compound's gap is typically 0.6 to 1.1 eV too narrow, and can close."], "caution": "Some of these results are doubtful; see the notes after them.", "structure": {"cell": {"a": 7.282, "b": 5.072, "c": 16.967, "beta": 111.45}, "sites": [["Ag", "4e", 0.0609, 0.223, 0.0505], ["C", "4e", 0.1777, 0.0391, 0.8319], ["C", "4e", 0.2211, 0.1149, 0.7544], ["C", "4e", 0.2902, 0.2585, 0.3989], ["C", "4e", 0.3576, 0.7245, 0.5896], ["C", "4e", 0.4447, 0.1392, 0.3657], ["O", "4e", 0.1422, 0.0205, 0.6827], ["O", "4e", 0.2396, 0.6569, 0.0261], ["O", "4e", 0.335, 0.499, 0.6156], ["N", "4e", 0.3601, 0.1957, 0.276], ["H", "4e", 0.0185, 0.0497, 0.8166], ["H", "4e", 0.1898, 0.1033, 0.4018], ["H", "4e", 0.2236, 0.6649, 0.3489], ["H", "4e", 0.3594, 0.16, 0.9624], ["H", "4e", 0.4032, 0.1094, 0.2313], ["H", "4e", 0.4661, 0.572, 0.8777]], "relaxed_in": "r²SCAN+rVV10", "starting_structure": "a measured one from the Crystallography Open Database"}, "values": {"filled_shells": {"Ag 4d": {"electrons_per_atom": 9.8, "centre_eV": -1.93, "lower_mark_eV": -3.4, "upper_mark_eV": -0.6}, "C 2p": {"electrons_per_atom": 2.5, "centre_eV": -5.67, "lower_mark_eV": -9.5, "upper_mark_eV": -2.9}, "O 2p": {"electrons_per_atom": 4.7, "centre_eV": -4.0, "lower_mark_eV": -7.8, "upper_mark_eV": -1.0}, "N 2p": {"electrons_per_atom": 3.7, "centre_eV": -5.79, "lower_mark_eV": -10.1, "upper_mark_eV": -1.2}, "H 1s": {"electrons_per_atom": 0.7, "centre_eV": -6.04, "lower_mark_eV": -10.5, "upper_mark_eV": -2.9}}, "shares_within_0.3_eV_of_the_valence_band_top_percent": {"Ag 4d": 63, "O 2p": 29, "C 2p": 3, "N 2p": 1, "the rest": 4}, "shares_within_0.3_eV_of_the_conduction_band_bottom_percent": {"O 2p": 17, "C 2p": 14, "Ag 4d": 7, "H 1s": 2, "N 2p": 1, "the rest": 59}, "shares_of_the_highest_filled_state_percent": {"Ag 4d": 60, "O 2p": 31, "C 2p": 2, "N 2p": 2, "the rest": 4}, "shares_of_the_lowest_empty_state_percent": {"O 2p": 17, "C 2p": 13, "Ag 4d": 8, "H 1s": 3, "N 2p": 1, "the rest": 58}}, "ground_state": {"method": "r²SCAN+rVV10", "program": "our DFT code", "energy_above_hull_meV_per_atom": 188, "magnetic_order": "none"}, "notes_on_the_results": {"notes": ["What a shell has below the lowest energy that is counted, as in the 2s bands of N, O and F, is left out, so its count can be short. That limit may run through a band here, so the marks and centres of N 2p and H 1s may depend on it.", "The rest of the states lies in shells that aren't named, such as most elements' outer s, or in no orbital, as between the atoms. At the conduction-band bottom it is so large that the named shells are a poor description. Most metals' empty p shells aren't projected on, so their neighbours' counts and shares take in part of that weight.", "The remaining notes are on the crystal's structure and ground state.", "Its volume ends 8% smaller than in the measured structure from which it began. The calculation leaves out thermal and zero-point expansion."]}, "run_times": {"this_property": ["Our DFT code, r²SCAN+rVV10 single point with density of states (64 atoms, 60 k-points, 352-point k-mesh for the density of states): 2.0 min on 16 vCPUs (AMD EPYC)."]}}